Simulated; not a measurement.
{"formula": "Zr2Pd3", "space_group": "Cmcm", "property": "plasma frequency and Fermi velocity", "method": {"name": "r²SCAN", "program": "The DFT code and BoltzTraP2 26.3.1", "known_error": "In our tests on 28 metals, its plasma frequencies missed the measured ones by 13% in the median and were mostly too high, most of all in the magnets Fe and FeSn, at 1.7 and 2.6 times the measured."}, "notes": ["BoltzTraP2 interpolated the bands from 3546 irreducible k-points. The sums over the Fermi surface are at 300 K, without spin–orbit coupling. The plasma frequency is Drude's, unscreened. All electrons are taken to have one mean free path λ, which isn't calculated. Correlations that make electrons heavier are left out."], "structure": {"cell": {"a": 14.845, "b": 4.929, "c": 4.862}, "sites": [["Zr", "8g", 0.1099, 0.2383, 0.25], ["Pd", "4c", 0, 0.7087, 0.25], ["Pd", "8g", 0.1976, 0.729, 0.25]], "relaxed_in": "r²SCAN", "starting_structure": "a calculated one from the Alexandria database"}, "values": {"plasma_frequency_eV": 3.18, "rms_fermi_velocity_1e5_m_per_s": 3.49, "resistivity_times_mean_free_path_1e-16_ohm_m2": 18.9, "lowest_plasma_frequency_eV": 2.96, "highest_plasma_frequency_eV": 3.38, "resistivity_times_mean_free_path_along_best_axis_1e-16_ohm_m2": 16.8, "resistivity_times_mean_free_path_along_worst_axis_1e-16_ohm_m2": 21.6}, "ground_state": {"method": "r²SCAN", "program": "dft", "energy_above_hull_meV_per_atom": 21, "magnetic_order": "none"}, "notes_on_the_results": {"notes": ["The plasma frequency is 3.38 eV along c, 3.19 along b and 2.96 along a, with a root mean square of 3.18. On their own k-mesh, these sums have 0.57 states per eV and atom at the Fermi level.", "The resistivity times λ is 16.8 × 10⁻¹⁶ Ω m² along c, 19.0 along b and 21.6 along a, with a harmonic mean of 18.9."]}, "run_times": {"this_property": ["r²SCAN single point with band energies, 13 runs (10 atoms, 240 k-points): from 11 s (bands at 84 k-points) to 45 s (bands at 887 k-points) on 16 vCPUs, summing to 5.4 min.", "BoltzTraP2, band interpolation and Boltzmann transport, 4 runs (10 atoms, 7 bands): from 5 s (84 irreducible k-points) to 15 s (1,330 irreducible k-points) on 4 vCPUs (AMD EPYC), summing to 31 s.", "BoltzTraP2, band interpolation and Boltzmann transport (10 atoms, 7 bands, 3,546 irreducible k-points): 62 s on 32 vCPUs (AMD EPYC).", "Together these used 2.0 vCPU-hours."]}}